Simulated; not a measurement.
{"formula": "CuAsO4", "space_group": "C2/c", "property": "refractive index and optical absorption", "method": {"name": "r²SCAN by independent particles, moved to HSE06's gap, without excitons, local fields, phonons or spin–orbit coupling", "program": "dft", "known_error": "In our test on pyrite, in which so large a shift was set by d levels, this method put the edge of absorption over 1 eV too high."}, "notes": ["The onsets share the error of HSE06's gap. In our one test on a compound with trivalent Cu, Ag or Au, the mixed-valent AgO, HSE06's gap was a few tenths of an eV narrower than the measured one, though it often overstates other metals' gaps between d levels.", "Coordinates of k are in the reciprocal axes of the conventional cell.", "The remaining notes are on the crystal's structure and ground state.", "In our tests on oxides and fluorides of Cu or Ag that is beyond divalent, the gap in r²SCAN was typically 45 to 65% narrower than HSE06's, which may itself be too wide."], "caution": "Some of these results are doubtful; see the notes after them.", "values": {"refractive_index_at_long_wavelengths": 2.11, "electronic_permittivity": 4.43, "refractive_index_at_589_nm": 2.28, "refractive_index_at_589_nm_by_polarisation": {"along b": 2.11, "at 41° from c": 2.3, "at 34° from a": 2.41}, "birefringence_at_long_wavelengths": 0.271, "birefringence_at_589_nm": 0.305, "abbe_number": null, "onset_of_direct_absorption_at_1_per_μm_eV": 2.93, "onset_above_band_gap_eV": 0.23, "onset_of_direct_absorption_at_10_per_μm_eV": 3.17, "direct_absorption_at_589_nm_per_μm": 0, "efficiency_of_an_ideal_solar_cell_0.5_μm_thick_by_direct_absorption_percent": 5.7}, "structure": {"cell": {"a": 7.701, "b": 5.89, "c": 7.19, "beta": 96.91}, "sites": [["Cu", "4c", 0.25, 0.25, 0], ["As", "4e", 0, 0.0642, 0.25], ["O", "8f", 0.0277, 0.229, 0.061], ["O", "8f", 0.1932, 0.0771, 0.7918]], "relaxed_in": "r²SCAN", "starting_structure": "a calculated one, made by putting other elements into a structure from the Materials Project or the Crystallography Open Database and relaxing it with the learned potential PET-OMat"}, "ground_state": {"method": "r²SCAN", "program": "dft", "energy_above_hull_meV_per_atom": 57, "magnetic_order": "none"}, "notes_on_the_results": {"notes": ["The shift to HSE06's gap, of 1.39 eV, is probably set by d or f levels. It would then be false for the other transitions, and this spectrum far from the real one.", "Every transition is moved up by 1.39 eV, which makes the least direct gap 2.69 eV, as in HSE06. That is also its band gap.", "The transition across r²SCAN's least direct gap, at a point near k = (0.95, 0, −0.12), is forbidden or nearly so: its Kane energy 2|p|²/m is under 0.01 eV. No transition at that point up to 3.0 eV higher has a mean Kane energy of 1 eV.", "Some polarisation reaches 1 per μm at 2.91 eV, and at 3.01 eV all of them do, a spread of 0.10 eV. The first polarisation lies along b and the last nearly perpendicular to the ab plane, 90° apart.", "Up to 10 eV, the mean ε₂, smoothed by 0.1 eV, has peaks of 8.0 at 3.9 eV and 2.2 at 8.1 eV.", "The mean index rises by 0.1815 from 656 to 486 nm, for an Abbe number of 7.0, which doesn't count, since the crystal absorbs at or near those wavelengths.", "Sunlight (AM1.5G) offers 4.1 mA/cm² above the band gap of 2.69 eV, of which a film 500 nm thick on a mirror, with no reflection at its front, absorbs 2.6. With only the radiative loss of a perfect absorber with that gap, a film's efficiency would be 5.7%. That is as uncertain as the absorption near the edge.", "The shift exceeds the gap that it corrects, so the strength of the absorption near the edge is uncertain. Local fields, which are strong in a molecule or a molecular ion, would lower the index most along its bonds, and can halve the birefringence.", "If this gap lies between the filled and the empty d levels of Cu, HSE06 may overstate it, since in pyrite it sets such levels over 1 eV farther apart than GW does (Zhang and Jiang, 2021, Front. Chem. 9, 747972). The onsets would then be too high, and the index too low.", "In hindsight, the test on AgO probably shows no error of HSE06's."]}, "run_times": {"this_property": ["HSE06 single point with band energies (12 atoms, 108 k-points, bands at 5 k-points): 35 s on 16 vCPUs (AMD EPYC).", "r²SCAN single point with independent-particle optics, 2 runs (12 atoms, 108 k-points): 32 s (1 k-point for the optics, 16 empty bands) and 3.5 min (36 empty bands, k·p interpolation between the k-points) on 4 vCPUs.", "Together these used 26 vCPU-minutes."]}}